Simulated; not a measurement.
{"formula": "V2O5", "space_group": "Pmmn", "property": "band gap under pressure", "method": {"name": "r²SCAN+rVV10, from cells of slightly less and more volume with the shape and atoms relaxed, at 0 K", "program": "dft", "known_error": "In our tests of r²SCAN on nine mostly stiff crystals without moments, the gap's dE/d ln V was on average 1.0 eV from the measured one and its dE/dP 7 meV per GPa, though a soft crystal's error per GPa can be many times that."}, "notes": ["The remaining notes are on the crystal's structure and ground state.", "A real form can lie above another if it is made at high pressure or temperature. DFT can also misrank two forms, as r²SCAN puts rutile above anatase, and hcp Co above bcc.", "In our tests on thirteen oxides of pentavalent V, the gap in r²SCAN was from 13% narrower than the measured one to 30% wider, and more often wider."], "caution": "The crystal's structure or ground state is in some doubt; see the notes after the results.", "structure": {"origin_choice": 2, "cell": {"a": 3.535, "b": 11.563, "c": 4.222}, "sites": [["V", "4e", 0.25, 0.1018, 0.1119], ["O", "2a", 0.25, 0.25, 0.0065], ["O", "4e", 0.25, 0.1032, 0.4853], ["O", "4e", 0.25, 0.5687, 0.9962]], "relaxed_in": "r²SCAN+rVV10", "starting_structure": "a measured one from the Crystallography Open Database"}, "values": {"gap_slope_with_pressure_meV_per_GPa": -90.9, "gap_slope_with_log_volume_eV": 4.38, "least_direct_gap_slope_with_log_volume_eV": 2.4, "hydrostatic_bulk_modulus_GPa": 48.2}, "measured": ["Measured: bulk modulus 50 GPa."], "ground_state": {"method": "r²SCAN+rVV10", "program": "dft", "energy_above_hull_meV_per_atom": 13, "band_gap_eV": 2.05, "magnetic_order": "none"}, "notes_on_the_results": {"notes": ["With 2% less and more volume (steps of 0.02 in ln V), and the shape and atoms relaxed, the pressure changes by +1.09 and −0.84 GPa, which is a bulk modulus of 48.2 GPa. Each 1% of volume changes a by 0.06%, b by −0.08% and c by 1.02%.", "The r²SCAN+rVV10 gap changes by −92 meV when squeezed and by +84 meV when stretched, so dE/d ln V is 4.38 eV and dE/dP is −90.9 meV per GPa.", "The least direct gap changes by −45 meV when squeezed and by +51 meV when stretched, so its dE/d ln V is 2.40 eV and its dE/dP is −49.7 meV per GPa.", "The remaining notes are on the crystal's structure and ground state.", "The crystal's relaxation began in space group Pmn2_1 with 14 atoms in the primitive cell, and ended within 0.03 Å of the higher symmetry of space group Pmmn.", "The crystal lies 13 meV per atom above another structure of this formula, one from our own calculations in space group P4/n."]}, "run_times": {"this_property": ["r²SCAN+rVV10 relaxation in a fixed cell, 6 runs (14 atoms, 224 k-points): from 7 s (1 step) to 35 s (3 steps) on 16 vCPUs (AMD EPYC), summing to 2.1 min.", "r²SCAN+rVV10 single point with band energies, 3 runs (14 atoms, 48 k-points): from 12 s (bands at 44 k-points) to 15 s (bands at 46 k-points) on 4 vCPUs (AMD EPYC), summing to 40 s.", "Together these used 36 vCPU-minutes."]}}